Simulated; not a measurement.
{"formula": "Zn2FeTa2O8", "space_group": "C2/c", "property": "altermagnetism and spin splitting", "method": {"name": "r²SCAN+U (U = 2.5 eV on Fe)", "program": "dft", "known_error": "Its classing of a given order agreed with a second analysis for all 137 antiferromagnets in our tests, so it is as sure as the calculated order and structure."}, "notes": ["These values belong to the calculated collinear order, which may well not be the real one, and another order would have others.", "The values leave out spin–orbit coupling.", "The remaining notes are on the crystal's structure and ground state.", "In our tests on oxides, the gap in r²SCAN with a U missed measured ones by 0.5 eV on average, and was about as often too wide as too narrow.", "r²SCAN+U can choose the wrong magnetic order, or give one to a crystal that really has none."], "structure": {"cell": {"a": 19.196, "b": 5.923, "c": 5.203, "beta": 89.15}, "sites": [["Zn", "8f", 0.2204, 0.1527, 0.263], ["Fe", "4e", 0, 0.1481, 0.25], ["Ta", "8f", 0.1162, 0.3406, 0.7666], ["O", "8f", 0.0596, 0.1276, 0.9194], ["O", "8f", 0.0715, 0.3886, 0.4345], ["O", "8f", 0.1808, 0.3979, 0.0629], ["O", "8f", 0.1932, 0.1456, 0.6347]], "relaxed_in": "r²SCAN+U (U = 2.5 eV on Fe)", "starting_structure": "a calculated one from the Materials Project"}, "values": {"is_altermagnet": false, "largest_spin_moment_within_a_sphere_μB": 3.44}, "ground_state": {"method": "r²SCAN+U", "program": "dft", "energy_above_hull_meV_per_atom": 13, "magnetic_order": "antiferromagnetic"}, "notes_on_the_results": {"notes": ["In the calculated order, spins are opposed in all of the Fe–Fe pairs at 3.14 Å. The real crystal's pattern can be another.", "It isn't an altermagnet, since an inversion takes one spin's atoms to the other's, which makes the two spins' bands the same at every k-point. None of the orders that were searched is one."]}}